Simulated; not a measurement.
{"formula": "KCoAsO4", "space_group": "R-3", "property": "band gap", "method": {"name": "HSE06, without phonons or spin–orbit coupling", "program": "dft", "known_error": "In our tests on 44 magnetic insulators of 3d metals, HSE06 missed the measured gap, mostly an edge of absorption, by 0.7 eV on average, and was usually too wide."}, "notes": ["Whether the gap is direct is judged in the zone of the magnetic cell, which is twice as large as the crystal's primitive cell and folds its bands.", "Excitations within a partly filled d shell can absorb light far below this gap.", "The remaining notes are on the crystal's structure and ground state.", "r²SCAN+U can choose the wrong magnetic order, or give one to a crystal that really has none."], "structure": {"cell": {"a": 5.047, "c": 28.677}, "sites": [["K", "6c", 0, 0, 0.2112], ["Co", "6c", 0, 0, 0.3356], ["As", "6c", 0, 0, 0.0611], ["O", "6c", 0, 0, 0.1194], ["O", "18f", 0.0079, 0.3488, 0.6245]], "relaxed_in": "r²SCAN+U (U = 2.3 eV on Co)", "starting_structure": "a calculated one from the Open Quantum Materials Database"}, "values": {"band_gap_eV": 3.84, "gap_type": "direct", "least_direct_gap_eV": 3.84, "sizes_of_the_largest_moments_within_atomic_spheres_μB": {"Co": 2.63}}, "ground_state": {"method": "r²SCAN+U", "program": "dft", "energy_above_hull_meV_per_atom": 0, "band_gap_eV": 3.01, "magnetic_order": "antiferromagnetic"}, "run_times": {"this_property": ["HSE06 single point with band energies (28 atoms, 16 k-points, bands at 4 k-points, spin-polarised): 1.9 min on 16 vCPUs (Intel Xeon)."]}}